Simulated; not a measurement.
{"series": "CHNH2* → CNH2* + H*, on the clean faces of conductors", "what_changes": "the face", "about": "These values are gathered from the members' own records, and the series may have further members that aren't given here. A pair of members is compared in the methods that have both. The methods disagree on it if two put it in opposite orders, each by more than any stated margin, and it's otherwise too close to tell if one is within that margin. Signs are counted likewise. A percentage is null where the mean size is within the margin. Agreement between methods doesn't show that they're right.", "quantities": [{"quantity": "the reaction's energy, in eV", "methods_and_checks": ["Plane-wave PAW DFT. rev-vdW-DF2 made the structures and vibrations, from starts that learned potentials proposed, and r²SCAN+rVV10, optB88-vdW and RPBE are single points on those structures. optB88-vdW is close kin to rev-vdW-DF2, so their agreement shows little, and RPBE has no dispersion, so it binds large fragments too weakly. A star marks what is adsorbed. Each fragment is alone in its cell on a clean face, where a film that grows is crowded and rough. Energies are electronic, with no zero-point energy unless they say so. Against 9 binding energies of H, O and small molecules on Ru, Rh and Ir, derived from measurements, the mean absolute error was 0.33 eV (29% of the mean size) in rev-vdW-DF2, 0.49 (43%) in r²SCAN+rVV10, 0.33 (29%) in optB88-vdW and 0.29 (25%) in RPBE. In rev-vdW-DF2, all of them were too strong. RPBE's error is mostly that of NH₃ and two alkanes, which it binds too weakly or not at all. In rev-vdW-DF2, 7 differences between them of over 0.2 eV (0.61 on average) were 25% off, and 100% had the right sign. So rev-vdW-DF2 missed our pass mark (0.2 eV and 25%, with differences under 50% off and 85% right in sign). Trends between faces are barely tested. No measured case had a halogen, a precursor or a large ligand, or was on Mo or a compound."], "members": [{"member": "Al₃Sc(111)", "rev-vdW-DF2": 0.47, "r²SCAN+rVV10": 0.53, "optB88-vdW": 0.42, "RPBE": 0.55}, {"member": "Al₃Ta(110)", "rev-vdW-DF2": 0.79, "r²SCAN+rVV10": 0.87, "optB88-vdW": 0.78, "RPBE": 0.82}, {"member": "Al₃Ti(110)", "rev-vdW-DF2": 0.11, "r²SCAN+rVV10": 0.14, "optB88-vdW": 0.15, "RPBE": 0.31}, {"member": "C49-TiSi₂(021)", "rev-vdW-DF2": 0.16, "r²SCAN+rVV10": 0.08, "optB88-vdW": 0.17, "RPBE": 0.16}, {"member": "C54-TiSi₂(111)", "rev-vdW-DF2": 0.32, "r²SCAN+rVV10": 0.37, "optB88-vdW": 0.35, "RPBE": 0.42}, {"member": "C54-TiSi₂(131)", "r²SCAN+rVV10": 0.26, "RPBE": 0.25}, {"member": "Co(0001)", "rev-vdW-DF2": -0.61, "r²SCAN+rVV10": -0.46, "optB88-vdW": -0.61, "RPBE": -0.69}, {"member": "CoAl(110)", "rev-vdW-DF2": -1.0, "r²SCAN+rVV10": -1.02, "optB88-vdW": -0.97, "RPBE": -1.06}, {"member": "CoSi(100)", "rev-vdW-DF2": 0.68, "r²SCAN+rVV10": 0.79, "optB88-vdW": 0.65, "RPBE": 0.58}, {"member": "CoSi₂(110)", "rev-vdW-DF2": 0.47, "r²SCAN+rVV10": 0.45, "optB88-vdW": 0.48, "RPBE": 0.41}, {"member": "CoSi₂(111)", "rev-vdW-DF2": 0.06, "r²SCAN+rVV10": -0.05, "optB88-vdW": 0.09, "RPBE": -0.04}, {"member": "CsCl-type RuSi(110)", "rev-vdW-DF2": 0.06, "r²SCAN+rVV10": -0.01, "optB88-vdW": 0.15, "RPBE": 0.41}, {"member": "Cu(111)", "rev-vdW-DF2": 0.13, "r²SCAN+rVV10": -0.02}, {"member": "D0₂₃-ZrAl₃(110)", "rev-vdW-DF2": 0.19, "r²SCAN+rVV10": 0.23, "optB88-vdW": 0.16, "RPBE": 0.05}, {"member": "HfN(100)", "rev-vdW-DF2": 0.41, "r²SCAN+rVV10": 0.35, "optB88-vdW": 0.42, "RPBE": 0.49}, {"member": "HfSi(210)", "rev-vdW-DF2": 0.43, "r²SCAN+rVV10": 0.48, "optB88-vdW": 0.44, "RPBE": 0.51}, {"member": "Ir(111)", "rev-vdW-DF2": -0.24, "r²SCAN+rVV10": -0.26, "optB88-vdW": -0.22, "RPBE": -0.33}, {"member": "IrAl(110)", "rev-vdW-DF2": -0.31, "r²SCAN+rVV10": -0.38, "optB88-vdW": -0.21, "RPBE": -0.26}, {"member": "IrSi(011)", "r²SCAN+rVV10": 0.26, "optB88-vdW": 0.19, "RPBE": 0.11}, {"member": "MnP-type RhSi(011)", "rev-vdW-DF2": 0.54, "r²SCAN+rVV10": 0.53, "optB88-vdW": 0.53, "RPBE": 0.57}, {"member": "Mo(110)", "rev-vdW-DF2": -0.54, "r²SCAN+rVV10": -0.61, "optB88-vdW": -0.54, "RPBE": -0.54}, {"member": "Mo(111)", "rev-vdW-DF2": -0.66, "r²SCAN+rVV10": -0.74, "optB88-vdW": -0.58, "RPBE": -0.53}, {"member": "Mo(321)", "rev-vdW-DF2": -0.78, "r²SCAN+rVV10": -0.88, "optB88-vdW": -0.7, "RPBE": -0.57}, {"member": "Mo₃Si(110)", "rev-vdW-DF2": 0.57, "r²SCAN+rVV10": 0.61, "optB88-vdW": 0.65, "RPBE": 0.67}, {"member": "Mo₅Si₃(110)", "rev-vdW-DF2": -0.44, "r²SCAN+rVV10": -0.39, "optB88-vdW": -0.45, "RPBE": -0.5}, {"member": "NbSi₂(10-12)", "note": "CHNH2* moves an atom of the slab by 1.05 Å, so it doesn't simply lie on the face as that was cut. CNH2* moves an atom of the slab by 0.78 Å, so it doesn't simply lie on the face as that was cut.", "rev-vdW-DF2": -0.06, "r²SCAN+rVV10": -0.05, "optB88-vdW": 0.0, "RPBE": 0.01}, {"member": "Ni(111)", "rev-vdW-DF2": -0.67, "r²SCAN+rVV10": -0.58, "optB88-vdW": -0.62, "RPBE": -0.71}, {"member": "NiAl(100)", "rev-vdW-DF2": 0.57, "r²SCAN+rVV10": 0.51, "optB88-vdW": 0.59, "RPBE": 0.71}, {"member": "NiAl(110)", "rev-vdW-DF2": 0.14, "r²SCAN+rVV10": 0.04, "optB88-vdW": 0.27, "RPBE": 0.06}, {"member": "NiSi(010)", "rev-vdW-DF2": 0.29, "r²SCAN+rVV10": 0.22, "optB88-vdW": 0.3, "RPBE": 0.34}, {"member": "NiSi(111)", "rev-vdW-DF2": 0.32, "r²SCAN+rVV10": 0.26, "optB88-vdW": 0.32, "RPBE": 0.42}, {"member": "NiSi₂(111)", "rev-vdW-DF2": 0.73, "r²SCAN+rVV10": 0.84, "optB88-vdW": 0.67, "RPBE": 0.71}, {"member": "Ni₂Al₃(10-11)", "rev-vdW-DF2": 0.06, "r²SCAN+rVV10": -0.11, "optB88-vdW": 0.04, "RPBE": 0.17}, {"member": "Pt(111)", "rev-vdW-DF2": -0.4, "r²SCAN+rVV10": -0.45, "optB88-vdW": -0.35, "RPBE": -0.5}, {"member": "PtSi(011)", "note": "CNH2* moves an atom of the slab by 0.92 Å, so it doesn't simply lie on the face as that was cut.", "rev-vdW-DF2": 0.41, "r²SCAN+rVV10": 0.29, "optB88-vdW": 0.38, "RPBE": 0.39}, {"member": "Rh(111)", "rev-vdW-DF2": -0.47, "r²SCAN+rVV10": -0.52, "optB88-vdW": -0.4, "RPBE": -0.53}, {"member": "RhAl(110)", "rev-vdW-DF2": -0.22, "r²SCAN+rVV10": -0.28, "optB88-vdW": -0.1, "RPBE": -0.11}, {"member": "Ru(0001)", "rev-vdW-DF2": -0.61, "r²SCAN+rVV10": -0.74, "optB88-vdW": -0.52, "RPBE": -0.55}, {"member": "Ru(10-11)", "rev-vdW-DF2": -0.65, "r²SCAN+rVV10": -0.76, "optB88-vdW": -0.53, "RPBE": -0.56}, {"member": "Ru(10-15)", "rev-vdW-DF2": -0.61, "r²SCAN+rVV10": -0.69, "optB88-vdW": -0.51, "RPBE": -0.39}, {"member": "RuAl(100)", "rev-vdW-DF2": 0.56, "r²SCAN+rVV10": 0.83, "optB88-vdW": 0.48, "RPBE": 0.47}, {"member": "RuAl(110)", "rev-vdW-DF2": -0.74, "r²SCAN+rVV10": -0.85, "optB88-vdW": -0.67, "RPBE": -0.81}, {"member": "ScSi(010)", "rev-vdW-DF2": -0.07, "r²SCAN+rVV10": -0.06, "optB88-vdW": -0.08, "RPBE": 0.04}, {"member": "TaSi₂(10-12)", "note": "CHNH2* moves an atom of the slab by 1.07 Å, so it doesn't simply lie on the face as that was cut. CNH2* moves an atom of the slab by 0.85 Å, so it doesn't simply lie on the face as that was cut.", "rev-vdW-DF2": -0.02, "r²SCAN+rVV10": -0.03, "optB88-vdW": 0.03, "RPBE": 0.06}, {"member": "TiN(100)", "rev-vdW-DF2": 1.19, "r²SCAN+rVV10": 1.18, "optB88-vdW": 1.13, "RPBE": 1.08}, {"member": "TiSi(210)", "rev-vdW-DF2": 0.39, "r²SCAN+rVV10": 0.42, "optB88-vdW": 0.4, "RPBE": 0.48}, {"member": "Ti₅Si₃(0001)", "note": "CHNH2* has no spin in r²SCAN+rVV10, which would make the slab a stronger magnet. Its energy includes rev-vdW-DF2's change with spin less the clean slab's, of -0.02 eV. CHNH2* had the program's warning on its electronic state: unconfirmed state. CNH2* has no spin in r²SCAN+rVV10, which would make the slab a stronger magnet. Its energy includes rev-vdW-DF2's change with spin less the clean slab's, of -0.01 eV. CNH2* had the program's warning on its electronic state: unconfirmed state. H* has no spin in r²SCAN+rVV10, which would make the slab a stronger magnet. Its energy includes rev-vdW-DF2's change with spin less the clean slab's, of -0.03 eV. H* had the program's warning on its electronic state: changed order, unconfirmed state.", "rev-vdW-DF2": -0.91, "r²SCAN+rVV10": -0.96, "optB88-vdW": -0.91, "RPBE": -0.81}, {"member": "W(110)", "rev-vdW-DF2": -0.59, "r²SCAN+rVV10": -0.71, "optB88-vdW": -0.57, "RPBE": -0.6}, {"member": "ZrSi₂(021)", "rev-vdW-DF2": 0.27, "r²SCAN+rVV10": 0.34, "optB88-vdW": 0.27, "RPBE": 0.39}, {"member": "hexagonal MoSi₂(10-11)", "rev-vdW-DF2": 0.06, "r²SCAN+rVV10": 0.06, "optB88-vdW": 0.03, "RPBE": 0.04}, {"member": "tetragonal MoSi₂(110)", "rev-vdW-DF2": -0.29, "r²SCAN+rVV10": -0.32, "optB88-vdW": -0.28, "RPBE": -0.13}, {"member": "tetragonal MoSi₂(112)", "note": "CHNH2* moves distant atoms of the slab by up to 0.43 Å, so its energy may include a change of the face itself.", "rev-vdW-DF2": -0.16, "r²SCAN+rVV10": -0.22, "optB88-vdW": -0.19, "RPBE": -0.19}, {"member": "tetragonal WSi₂(112)", "note": "CHNH2* moves distant atoms of the slab by up to 0.44 Å, so its energy may include a change of the face itself.", "rev-vdW-DF2": -0.1, "r²SCAN+rVV10": -0.15, "optB88-vdW": -0.13, "RPBE": -0.12}, {"member": "β-Mo₂N(001)", "rev-vdW-DF2": -0.59, "r²SCAN+rVV10": -0.51, "optB88-vdW": -0.45, "RPBE": -0.48}, {"member": "γ-TiAl(110)", "rev-vdW-DF2": -0.65, "r²SCAN+rVV10": -0.71, "optB88-vdW": -0.67, "RPBE": -0.58}, {"member": "δ-Ni₂Si(100)", "rev-vdW-DF2": 0.37, "r²SCAN+rVV10": 0.31, "optB88-vdW": 0.49, "RPBE": 0.47}, {"member": "ε-TaN(10-11)", "rev-vdW-DF2": -0.33, "r²SCAN+rVV10": -0.35, "optB88-vdW": -0.33, "RPBE": -0.27}, {"member": "η₂-CuAl(001)", "rev-vdW-DF2": 0.95, "r²SCAN+rVV10": 0.98, "optB88-vdW": 0.91, "RPBE": 1.06}, {"member": "θ-CuAl₂(001)", "rev-vdW-DF2": 1.31, "r²SCAN+rVV10": 1.51, "optB88-vdW": 1.22, "RPBE": 1.26}, {"member": "θ-CuAl₂(101)", "rev-vdW-DF2": 0.44, "r²SCAN+rVV10": 0.38, "optB88-vdW": 0.43, "RPBE": 0.68}]}, {"quantity": "the barrier, as the rise from the reactants to the highest of them, the top and the products, in eV", "methods_and_checks": ["Plane-wave PAW DFT. rev-vdW-DF2 made the structures and vibrations, from starts that learned potentials proposed, and r²SCAN+rVV10, optB88-vdW and RPBE are single points on those structures. optB88-vdW is close kin to rev-vdW-DF2, so their agreement shows little, and RPBE has no dispersion, so it binds large fragments too weakly. A star marks what is adsorbed. Each fragment is alone in its cell on a clean face, where a film that grows is crowded and rough. Energies are electronic, with no zero-point energy unless they say so. Against 15 barriers of small molecules on Ru, Rh, Ir and NiAl, derived from measurements (three are those of functionals that match molecular beams, one of them RPBE), the mean absolute error was 0.41 eV (46% of the mean size) in rev-vdW-DF2, 0.50 (55%) in r²SCAN+rVV10, 0.35 (39%) in optB88-vdW and 0.16 (18%) in RPBE. On average rev-vdW-DF2 put the 7 from the gas 0.56 eV (77%) too low, the 5 splittings on the surface 0.29 eV (31%) too low and the 3 recombinations 0.28 eV (22%) too high. In rev-vdW-DF2, 29 differences between them of over 0.2 eV (0.87 on average) were 58% off, and 86% had the right sign. So rev-vdW-DF2 missed our pass mark (0.2 eV and 25%, with differences under 50% off and 85% right in sign). RPBE met it. Trends between faces are barely tested. No measured case had a halogen, a precursor or a large ligand, or was on Mo or a silicide."], "members": [{"member": "Al₃Sc(111)", "rev-vdW-DF2": 1.31, "r²SCAN+rVV10": 1.43, "optB88-vdW": 1.32, "RPBE": 1.26}, {"member": "Al₃Ta(110)", "rev-vdW-DF2": 0.91, "r²SCAN+rVV10": 0.99, "optB88-vdW": 0.9, "RPBE": 0.82}, {"member": "Al₃Ti(110)", "rev-vdW-DF2": 0.59, "r²SCAN+rVV10": 0.64, "optB88-vdW": 0.63, "RPBE": 0.69}, {"member": "C49-TiSi₂(021)", "rev-vdW-DF2": 0.85, "r²SCAN+rVV10": 0.96, "optB88-vdW": 0.9, "RPBE": 0.95}, {"member": "C54-TiSi₂(111)", "rev-vdW-DF2": 0.86, "r²SCAN+rVV10": 0.92, "optB88-vdW": 0.88, "RPBE": 0.81}, {"member": "C54-TiSi₂(131)", "rev-vdW-DF2": 0.74, "r²SCAN+rVV10": 0.82, "optB88-vdW": 0.78, "RPBE": 0.79}, {"member": "Co(0001)", "note": "The top had the program's warning on its electronic state: unconfirmed state.", "rev-vdW-DF2": 0.11, "r²SCAN+rVV10": 0.25, "optB88-vdW": 0.13, "RPBE": 0.03}, {"member": "CoAl(110)", "note": "The saddle's mode hardly changes the reacting C–H distance, so it's mainly another motion, such as a turn, a slide or an approach to the slab.", "r²SCAN+rVV10": 0.26, "optB88-vdW": 0.19, "RPBE": 0.19}, {"member": "CoSi(100)", "rev-vdW-DF2": 0.91, "r²SCAN+rVV10": 0.98, "optB88-vdW": 0.93, "RPBE": 0.86}, {"member": "CoSi₂(110)", "rev-vdW-DF2": 0.96, "r²SCAN+rVV10": 1.03, "optB88-vdW": 0.99, "RPBE": 0.92}, {"member": "CoSi₂(111)", "rev-vdW-DF2": 0.91, "r²SCAN+rVV10": 0.85, "optB88-vdW": 0.97, "RPBE": 0.84}, {"member": "CsCl-type RuSi(110)", "rev-vdW-DF2": 0.45, "r²SCAN+rVV10": 0.37, "optB88-vdW": 0.58, "RPBE": 0.81}, {"member": "Cu(111)", "rev-vdW-DF2": 0.81, "r²SCAN+rVV10": 0.7, "optB88-vdW": 0.9, "RPBE": 0.9}, {"member": "D0₂₃-ZrAl₃(110)", "rev-vdW-DF2": 0.87, "r²SCAN+rVV10": 0.97, "optB88-vdW": 0.92, "RPBE": 0.97}, {"member": "HfN(100)", "rev-vdW-DF2": 1.16, "r²SCAN+rVV10": 1.31, "optB88-vdW": 1.27, "RPBE": 1.37}, {"member": "HfSi(210)", "rev-vdW-DF2": 1.09, "r²SCAN+rVV10": 1.2, "optB88-vdW": 1.13, "RPBE": 1.16}, {"member": "Ir(111)", "rev-vdW-DF2": 0.86, "r²SCAN+rVV10": 0.93, "optB88-vdW": 0.87, "RPBE": 0.74}, {"member": "IrAl(110)", "rev-vdW-DF2": 0.92, "r²SCAN+rVV10": 0.89, "optB88-vdW": 1.03, "RPBE": 1.0}, {"member": "IrSi(011)", "rev-vdW-DF2": 1.19, "r²SCAN+rVV10": 1.39, "optB88-vdW": 1.17, "RPBE": 1.11}, {"member": "MnP-type RhSi(011)", "rev-vdW-DF2": 1.45, "r²SCAN+rVV10": 1.59, "optB88-vdW": 1.49, "RPBE": 1.55}, {"member": "Mo(110)", "rev-vdW-DF2": 0.34, "r²SCAN+rVV10": 0.35, "optB88-vdW": 0.36, "RPBE": 0.34}, {"member": "Mo(111)", "r²SCAN+rVV10": 0.18, "optB88-vdW": 0.35, "RPBE": 0.37}, {"member": "Mo(321)", "rev-vdW-DF2": 0.36, "r²SCAN+rVV10": 0.35, "optB88-vdW": 0.48, "RPBE": 0.62}, {"member": "Mo₃Si(110)", "rev-vdW-DF2": 1.0, "r²SCAN+rVV10": 1.09, "optB88-vdW": 1.06, "RPBE": 1.09}, {"member": "Mo₅Si₃(110)", "rev-vdW-DF2": 0.61, "r²SCAN+rVV10": 0.72, "optB88-vdW": 0.64, "RPBE": 0.55}, {"member": "NbSi₂(10-12)", "note": "CHNH2* moves an atom of the slab by 1.05 Å, so it doesn't simply lie on the face as that was cut. CNH2* moves an atom of the slab by 0.78 Å, so it doesn't simply lie on the face as that was cut.", "rev-vdW-DF2": 0.73, "r²SCAN+rVV10": 0.82, "optB88-vdW": 0.85, "RPBE": 0.75}, {"member": "Ni(111)", "rev-vdW-DF2": 0.16, "r²SCAN+rVV10": 0.25, "optB88-vdW": 0.23, "RPBE": 0.12}, {"member": "NiAl(100)", "rev-vdW-DF2": 1.39, "r²SCAN+rVV10": 1.49, "optB88-vdW": 1.42, "RPBE": 1.32}, {"member": "NiAl(110)", "rev-vdW-DF2": 0.91, "r²SCAN+rVV10": 0.87, "optB88-vdW": 1.05, "RPBE": 0.81}, {"member": "NiSi(010)", "rev-vdW-DF2": 1.19, "r²SCAN+rVV10": 1.29, "optB88-vdW": 1.2, "RPBE": 1.14}, {"member": "NiSi(111)", "rev-vdW-DF2": 1.33, "r²SCAN+rVV10": 1.48, "optB88-vdW": 1.31, "RPBE": 1.23}, {"member": "NiSi₂(111)", "rev-vdW-DF2": 1.48, "r²SCAN+rVV10": 1.62, "optB88-vdW": 1.5, "RPBE": 1.58}, {"member": "Ni₂Al₃(10-11)", "rev-vdW-DF2": 1.47, "r²SCAN+rVV10": 1.43, "optB88-vdW": 1.52, "RPBE": 1.61}, {"member": "Pt(111)", "rev-vdW-DF2": 0.73, "r²SCAN+rVV10": 0.77, "optB88-vdW": 0.77, "RPBE": 0.62}, {"member": "PtSi(011)", "note": "CNH2* moves an atom of the slab by 0.92 Å, so it doesn't simply lie on the face as that was cut.", "rev-vdW-DF2": 1.65, "r²SCAN+rVV10": 1.73, "optB88-vdW": 1.71, "RPBE": 1.73}, {"member": "Rh(111)", "rev-vdW-DF2": 0.44, "r²SCAN+rVV10": 0.45, "optB88-vdW": 0.49, "RPBE": 0.35}, {"member": "RhAl(110)", "rev-vdW-DF2": 0.67, "r²SCAN+rVV10": 0.63, "optB88-vdW": 0.79, "RPBE": 0.76}, {"member": "Ru(0001)", "rev-vdW-DF2": 0.12, "r²SCAN+rVV10": 0.03, "optB88-vdW": 0.21, "RPBE": 0.17}, {"member": "Ru(10-11)", "rev-vdW-DF2": 0.4, "r²SCAN+rVV10": 0.34, "optB88-vdW": 0.49, "RPBE": 0.44}, {"member": "Ru(10-15)", "rev-vdW-DF2": 0.24, "optB88-vdW": 0.37, "RPBE": 0.49}, {"member": "RuAl(100)", "rev-vdW-DF2": 1.05, "r²SCAN+rVV10": 1.16, "optB88-vdW": 1.06, "RPBE": 1.1}, {"member": "RuAl(110)", "rev-vdW-DF2": 0.33, "r²SCAN+rVV10": 0.36, "optB88-vdW": 0.39, "RPBE": 0.3}, {"member": "ScSi(010)", "rev-vdW-DF2": 0.91, "r²SCAN+rVV10": 1.0, "optB88-vdW": 0.93, "RPBE": 1.04}, {"member": "TaSi₂(10-12)", "note": "CHNH2* moves an atom of the slab by 1.07 Å, so it doesn't simply lie on the face as that was cut. CNH2* moves an atom of the slab by 0.85 Å, so it doesn't simply lie on the face as that was cut. The top moves an atom of the slab by 0.9 Å, so it doesn't simply lie on the face as that was cut.", "rev-vdW-DF2": 0.88, "r²SCAN+rVV10": 0.96, "optB88-vdW": 0.96, "RPBE": 0.95}, {"member": "TiN(100)", "rev-vdW-DF2": 1.33, "r²SCAN+rVV10": 1.35, "optB88-vdW": 1.32, "RPBE": 1.38}, {"member": "TiSi(210)", "rev-vdW-DF2": 0.94, "r²SCAN+rVV10": 1.03, "optB88-vdW": 0.99, "RPBE": 1.01}, {"member": "Ti₅Si₃(0001)", "note": "CHNH2* has no spin in r²SCAN+rVV10, which would make the slab a stronger magnet. Its energy includes rev-vdW-DF2's change with spin less the clean slab's, of -0.02 eV. CHNH2* had the program's warning on its electronic state: unconfirmed state. CNH2* has no spin in r²SCAN+rVV10, which would make the slab a stronger magnet. Its energy includes rev-vdW-DF2's change with spin less the clean slab's, of -0.01 eV. CNH2* had the program's warning on its electronic state: unconfirmed state. H* has no spin in r²SCAN+rVV10, which would make the slab a stronger magnet. Its energy includes rev-vdW-DF2's change with spin less the clean slab's, of -0.03 eV. H* had the program's warning on its electronic state: changed order, unconfirmed state. The top has no spin in r²SCAN+rVV10, which would make the slab a stronger magnet. Its energy includes rev-vdW-DF2's change with spin less the clean slab's, of -0.01 eV. The top had the program's warning on its electronic state: unconfirmed state.", "rev-vdW-DF2": 0.74, "r²SCAN+rVV10": 0.77, "optB88-vdW": 0.78, "RPBE": 0.78}, {"member": "W(110)", "rev-vdW-DF2": 0.29, "r²SCAN+rVV10": 0.29, "optB88-vdW": 0.32, "RPBE": 0.31}, {"member": "ZrSi₂(021)", "rev-vdW-DF2": 0.96, "r²SCAN+rVV10": 1.11, "optB88-vdW": 1.0, "RPBE": 1.07}, {"member": "hexagonal MoSi₂(10-11)", "rev-vdW-DF2": 0.71, "r²SCAN+rVV10": 0.77, "optB88-vdW": 0.73, "RPBE": 0.69}, {"member": "tetragonal MoSi₂(110)", "rev-vdW-DF2": 0.46, "r²SCAN+rVV10": 0.45, "optB88-vdW": 0.51, "RPBE": 0.62}, {"member": "tetragonal MoSi₂(112)", "note": "CHNH2* moves distant atoms of the slab by up to 0.43 Å, so its energy may include a change of the face itself.", "rev-vdW-DF2": 0.94, "r²SCAN+rVV10": 1.02, "optB88-vdW": 0.97, "RPBE": 0.96}, {"member": "tetragonal WSi₂(112)", "note": "CHNH2* moves distant atoms of the slab by up to 0.44 Å, so its energy may include a change of the face itself.", "rev-vdW-DF2": 0.97, "r²SCAN+rVV10": 1.06, "optB88-vdW": 0.99, "RPBE": 0.99}, {"member": "β-Mo₂N(001)", "rev-vdW-DF2": 0.21, "r²SCAN+rVV10": 0.28, "optB88-vdW": 0.31, "RPBE": 0.24}, {"member": "γ-TiAl(110)", "rev-vdW-DF2": 0.33, "r²SCAN+rVV10": 0.35, "optB88-vdW": 0.36, "RPBE": 0.37}, {"member": "δ-Ni₂Si(100)", "rev-vdW-DF2": 0.77, "r²SCAN+rVV10": 0.81, "optB88-vdW": 0.83, "RPBE": 0.67}, {"member": "ε-TaN(10-11)", "rev-vdW-DF2": 0.96, "r²SCAN+rVV10": 1.01, "optB88-vdW": 0.98, "RPBE": 1.05}, {"member": "η₂-CuAl(001)", "rev-vdW-DF2": 1.51, "r²SCAN+rVV10": 1.63, "optB88-vdW": 1.52, "RPBE": 1.44}, {"member": "θ-CuAl₂(001)", "rev-vdW-DF2": 1.71, "r²SCAN+rVV10": 1.9, "optB88-vdW": 1.69, "RPBE": 1.66}, {"member": "θ-CuAl₂(101)", "rev-vdW-DF2": 1.19, "r²SCAN+rVV10": 1.33, "optB88-vdW": 1.19, "RPBE": 1.1}]}]}